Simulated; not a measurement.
{"formula": "YOsB2", "space_group": "Pnma", "property": "electric field gradients and quadrupole couplings", "method": {"name": "r²SCAN", "program": "dft", "known_error": "These runs use's own PAW data, which differ from the ground state's."}, "notes": ["The gradients are for atoms at rest. Vzz is the tensor's principal value of largest size. A coupling is the size of eQVzz/h, for the isotope's tabulated quadrupole moment Q (Stone, IAEA, INDC(NDS)-0833, 2021).", "Spin–orbit coupling is left out, which can move the gradients at and beside Os. In our tests it moved some heavy elements' by next to nothing, and Bi's in Bi₂Se₃ by over half.", "We haven't compared a gradient at Os with measurement, so the known error doesn't cover it."], "caution": "Some of these results are doubtful; see the notes after them.", "values": {"sites": {"Y": {"Vzz_1e21_V_per_m2": 3.14, "asymmetry": 0.11}, "Os": {"Vzz_1e21_V_per_m2": 16.6, "asymmetry": 0.76, "Vzz_axis": "at 52° to its shortest bond (to B)", "isotope": "189Os", "quadrupole_coupling_size_MHz": 344, "highest_NQR_line_MHz": 188}, "B": {"Vzz_1e21_V_per_m2": 0.33, "asymmetry": 0.92, "isotope": "11B", "quadrupole_coupling_size_MHz": 0.321, "highest_NQR_line_MHz": 0.181}}}, "structure": {"cell": {"a": 5.89, "b": 5.306, "c": 6.371}, "sites": [["Y", "4c", 0.0099, 0.25, 0.1649], ["Os", "4c", 0.1765, 0.25, 0.6806], ["B", "8d", 0.1365, 0.5826, 0.4599]], "relaxed_in": "r²SCAN", "starting_structure": "a calculated one from the Materials Project"}, "ground_state": {"method": "r²SCAN", "program": "dft", "energy_above_hull_meV_per_atom": 0, "magnetic_order": "none"}, "notes_on_the_results": {"notes": ["By Löwdin's projections in the DFT code, Os's d orbitals hold 6.82 electrons, and dxy + dx²−y² − (dxz + dyz)/2 − dz² is −0.22, with z along the axis of Vzz. These counts move charge from anions to cations, so they compare only between sites with like neighbours, and to about 0.03 electron. A positive imbalance makes Vzz more positive, but uneven p orbitals, which aren't counted, often outweigh it.", "At Y and B, a coarser mesh of k-points may change the gradient by up to a quarter, or by 0.04 × 10²¹ V/m² where it is small.", "Where the asymmetry is near 1, Vzz's sign and axis say little."]}, "run_times": {"this_property": ["r²SCAN single point with electric field gradients (16 atoms, 960 k-points): 49 s on 4 vCPUs (Intel Xeon).", "r²SCAN single point with electric field gradients on a coarser k-mesh as a check (16 atoms, 448 k-points): 64 s on 4 vCPUs (Intel Xeon).", "r²SCAN single point (16 atoms, 448 k-points): 15 s on 16 vCPUs (AMD EPYC).", "Together these used 12 vCPU-minutes."]}}